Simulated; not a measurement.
{"formula": "TaTeS", "space_group": "P2_1/m", "property": "relaxed structure and formation energy", "method": {"name": "r²SCAN+rVV10", "program": "dft", "known_error": "On layered crystals in our tests, it missed measured formation enthalpies by 0.08 eV per atom and volumes by 1.9% on average. Its competing phases and elements may have used any of our builds. Put on one zero, their energies agreed within 0.13 meV per atom in nine of ten, but about one magnetic run in fifty ended in another state."}, "notes": ["A learned potential took the relaxation's first steps, and DFT finished it. No distortion of lower symmetry was looked for, except any that an order of spins or orbitals brings, so the crystal may be unstable against one.", "The values with spin–orbit coupling rest on a further run, with no atom moved. All the others leave it out.", "The hull is built from a list of measured and predicted phases of these elements, in the same method. Most of those were relaxed by a learned potential and then loosely by DFT, which in a few left the potential's cell as it was.", "In our tests the cohesive energies of 22 transition metals missed by 0.4 eV per atom on average, and a compound carries its elements' errors in proportion.", "The states at the Fermi level are averaged over about 0.1 eV.", "The formation energy is relative to bcc Ta, trigonal Te and orthorhombic S₈.", "Our list of phases has no other structure of this formula, so none was compared."], "values": {"formation_energy_eV_per_atom": -0.794, "energy_above_hull_meV_per_atom": 59, "cohesive_energy_eV_per_atom": 5.43, "band_gap_eV": 0.0, "states_at_fermi_level_per_eV_per_atom": 0.41, "unenhanced_sommerfeld_coefficient_mJ_per_K2_per_mol_of_atoms": 0.97, "density_g_per_cm3": 8.08, "volume_Å3_per_atom": 23.34, "magnetic_order": "none", "formation_energy_with_spin_orbit_eV_per_atom": -0.792, "band_gap_with_spin_orbit_eV": 0.0, "states_at_fermi_level_with_spin_orbit_per_eV_per_atom": 0.42, "dimensions_of_bonding": 2, "is_polar": false, "nearest_neighbours_Å": {"Ta–S": 2.41, "Ta–Te": 2.86}, "neighbours": {"Ta": "3 S (2 at 2.41 and 1 at 2.46 Å), 3 Te (2 at 2.86 and 1 at 2.90 Å) and 4 Ta (2 at 2.99 and 2 at 3.45 Å) [TaS₃Te₃ octahedron, angles 74 to 104°]", "Te": "3 Ta (2 at 2.86 and 1 at 2.90 Å)", "S": "3 Ta (2 at 2.41 and 1 at 2.46 Å)"}, "lowest_mixture_of_other_formulas": [{"formula": "Ta3S5", "space_group": "P1", "share_of_atoms": 0.533, "formation_energy_eV_per_atom": -1.266, "structure_is_by_analogy": true}, {"formula": "TaTe2", "space_group": "C2/m", "share_of_atoms": 0.3, "formation_energy_eV_per_atom": -0.428, "structure_is_from": "the Materials Project"}, {"formula": "TaTe4", "space_group": "P4/ncc", "share_of_atoms": 0.167, "formation_energy_eV_per_atom": -0.297, "structure_is_from": "the Materials Project"}], "energy_above_that_mixture_meV_per_atom": 59}, "structure": {"cell": {"a": 6.497, "b": 3.454, "c": 6.242, "beta": 90.78}, "sites": [["Ta", "2e", 0.1878, 0.25, 0.0138], ["Te", "2e", 0.5737, 0.25, 0.2515], ["S", "2e", 0.9127, 0.25, 0.7391]], "relaxed_in": "r²SCAN+rVV10", "before_relaxation": {"source": "a calculated one from the Alexandria database", "space_group": "P2_1/m", "cell": {"a": 6.559, "b": 3.377, "c": 6.968, "beta": 92.13}, "sites": [["Ta", "2e", 0.1908, 0.25, 0.0126], ["Te", "2e", 0.579, 0.25, 0.2398], ["S", "2e", 0.913, 0.25, 0.763]]}}, "notes_on_the_results": {"notes": ["Through its 3 Te and 3 S, Ta shares edges with 6 Ta.", "The strongest bonds, judged by their lengths, form layers, and the shortest contact between those is S–S at 3.64 Å.", "No lower state came from starting with parallel or opposed spins."]}, "run_times": {"relaxation_and_ground_state": ["The learned potential PET-MAD, first guess at the structure, which DFT may not use (6 atoms): 13 s on 4 vCPUs (AMD EPYC).", "r²SCAN+rVV10 single point, 11 runs: from 6 s (6 atoms, 72 k-points, spin-polarised) to 42 s (12 atoms, 112 k-points, spin-polarised, light settings) on 4 vCPUs, summing to 3.2 min.", "r²SCAN+rVV10 relaxation (6 atoms, 252 k-points, 9 steps): 36 s on 16 vCPUs (Intel Xeon).", "r²SCAN+rVV10 relaxation (6 atoms, 660 k-points, 8 steps): 37 s on 4 vCPUs (Intel Xeon 6975P-C).", "r²SCAN+rVV10 single point with band energies (6 atoms, 336 k-points, bands at 427 k-points): 36 s on 4 vCPUs (Intel Xeon Platinum 8488C).", "r²SCAN+rVV10 single point with density of states (6 atoms, 144 k-points, 1,152-point k-mesh for the density of states): 12 s on 4 vCPUs (AMD EPYC).", "r²SCAN+rVV10+SOC single point with density of states (6 atoms, 144 k-points, 1,152-point k-mesh for the density of states): 21 s on 16 vCPUs (AMD EPYC).", "Together these used 35 vCPU-minutes."]}}